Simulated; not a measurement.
{"fragment": "OH", "formula": "HO", "face": "ε-TaN(10-11)", "about": "Part of a network of reactions for the thermal atomic layer deposition of TaN on itself. The slab was cut from the crystal at rev-vdW-DF2's lattice (a = 5.210, c = 2.913 Å), and is 9.2 Å thick, with its lowest 58% of atoms held and N outermost. In rev-vdW-DF2 it had the lowest surface energy of 12 endings with the film's own formula, of 4 low-index faces that aren't polar, each in its smallest cell. In rev-vdW-DF2's tests of this slab with Cl, CO and an adatom, a finer k-mesh than the energies' moved an energy of adsorption by up to 0.02 eV (0.7%), a wider cell (where the site was the same) by 0.006 eV (0.3%), and more held layers by 0.03 eV (1.1%), where the percentages are of those energies' mean size. Vibrations are taken on a rigid slab, so by the reduced mass the stretch of a bond to one of its N, other than H's, can be a quarter or more too low. The film is taken to be this form of the crystal, though it may grow in another, or be amorphous.", "method": "Plane-wave PAW DFT. rev-vdW-DF2 made the structures and vibrations, from starts that learned potentials proposed, and r²SCAN+rVV10, optB88-vdW and RPBE are single points on those structures. optB88-vdW is close kin to rev-vdW-DF2, so their agreement shows little, and RPBE has no dispersion, so it binds large fragments too weakly. A star marks what is adsorbed. Each fragment is alone in its cell on a clean face, where a film that grows is crowded and rough. Energies are electronic, with no zero-point energy unless they say so. The slab is Ta48N48, with its lowest 56 atoms held, in a cell of 1.12 nm² by 25 Å, with a dipole correction. Its k-mesh is 2×2 shifted for structures and 3×3 shifted for energies, which are extrapolated from a Gaussian smearing of 0.2 eV. Each energy had a search for lower electronic states. rev-vdW-DF2's also tested for a magnet, and the other methods have spin only where it found one. Free molecules and solids were relaxed in rev-vdW-DF2 too, in cells and meshes of their own, and each method has one cutoff for them and the slab. Atoms count as bonded within 1.22 times the sum of their covalent radii plus 0.1 Å, and hollows of different stacking aren't told apart. Wavenumbers are with the slab held still, so by the reduced mass the stretch of a bond to one of its atoms is too low, by up to about half where that atom is much the lighter.", "search": "The learned potential PET-MAD relaxed 32 starts, which were made by docking it at random sites. It then tried 16 changes to the lowest. Another learned potential relaxed 48 more starts. DFT relaxed 3 of the proposed structures.", "known_errors": ["Against 9 binding energies of H, O and small molecules on Ru, Rh and Ir, derived from measurements, the mean absolute error was 0.33 eV (29% of the mean size) in rev-vdW-DF2, 0.49 (43%) in r²SCAN+rVV10, 0.33 (29%) in optB88-vdW and 0.29 (25%) in RPBE. In rev-vdW-DF2, all of them were too strong. RPBE's error is mostly that of NH₃ and two alkanes, which it binds too weakly or not at all. In rev-vdW-DF2, 7 differences between them of over 0.2 eV (0.61 on average) were 25% off, and 100% had the right sign. So rev-vdW-DF2 missed our pass mark (0.2 eV and 25%, with differences under 50% off and 85% right in sign). Trends between faces are barely tested. No measured case had a halogen, a precursor or a large ligand, or was on Mo or a compound.", "A random 75 early fragments were searched again, about three times as hard and from another seed. In rev-vdW-DF2 that found a state over 0.1 eV lower (3% of a mean formation energy) in 6 of them, by at most 0.8 eV. The larger ones among them had had about 50 to 65 starts on PET-MAD, where later ones have 112."], "formation_energy_eV": {"reaction": "H2O(g) → OH* + 0.5 H2(g)", "rev-vdW-DF2": -2.15, "r²SCAN+rVV10": -2.33, "optB88-vdW": -2.21, "RPBE": -1.63, "range": "0.70 eV, 34% of their mean size (0.18 eV without RPBE)", "signs": "agree"}, "in_rev-vdW-DF2": {"bonded": "O to 2 Ta", "bonds_to_the_slab_Å": {"O1–Ta(s)": [2.09, 2.2]}, "own_bonds_Å": {"O1–H2": 0.98}, "bader_charge_e": -0.65, "bader_charges_e": {"O1": -1.22, "H2": 0.57}, "work_function_eV": {"clean": 4.28, "with_it": 4.04}, "d_band_centre_of_the_bonded_atoms_when_clean_eV": 0.93, "largest_move_of_a_slab_atom_Å": 0.08, "wavenumbers_cm-1": "199 323 474 600 754 3624", "structure_Å": "O1 0.00 0.00 0.59; H2 0.68 0.10 1.28; Ta(s) 0.66 -1.06 -1.22; Ta(s) -0.62 1.65 -0.53"}, "run_times": ["a search for a fragment's poses with the learned potential PET-MAD (98 atoms): 215 s on 16 vCPUs (AMD EPYC).", "relaxations with a learned potential, and not DFT (98 atoms): 12 s on one shared H100.", "rev-vdW-DF2 relaxation of a slab, 4 runs (96 to 98 atoms): 72 to 308 s each on 16 vCPUs (AMD EPYC, Intel Xeon).", "rev-vdW-DF2 single point on a slab, with a search for lower electronic states, 3 runs (96 to 98 atoms): 51 to 1,028 s each on 16 vCPUs (Intel Xeon).", "r²SCAN+rVV10 single point on a slab, with a search for lower electronic states, 2 runs (96 to 98 atoms): 514 to 909 s each on 16 vCPUs (Intel Xeon).", "optB88-vdW single point on a slab, with a search for lower electronic states, 2 runs (96 to 98 atoms): 78 to 281 s each on 16 vCPUs (AMD EPYC, Intel Xeon).", "RPBE single point on a slab, with a search for lower electronic states, 2 runs (96 to 98 atoms): 138 to 153 s each on 16 vCPUs (Intel Xeon).", "rev-vdW-DF2 force constants of an adsorbate by finite differences in the DFT code (98 atoms): 390 s on 16 vCPUs (Intel Xeon)."]}